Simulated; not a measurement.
{"formula": "Ba3Sr4O7", "space_group": "Immm", "property": "effective masses", "method": {"name": "r²SCAN without spin–orbit coupling or phonons, as the bare bands' conductivity masses, averaged over each edge's carriers at 300 K", "program": "The DFT code and BoltzTraP2 26.3.1", "known_error": "In our tests against HSE06 with spin–orbit coupling, r²SCAN's mean masses were 8% off for the electrons of 12 semiconductors and 13% off for the holes of nine, which were mostly too light."}, "notes": ["A carrier's mass is the harmonic mean over directions.", "The distance to the next band is the least at one k-point, among the states within 0.1 eV of the edge.", "Values are capped at 50 mₑ. A heavier mass is only rough, and the interpolation's noise can make it far too light.", "Coordinates of k are in the reciprocal axes of the conventional cell.", "The remaining notes are on the crystal's structure and ground state.", "The gap in r²SCAN is typically 20 to 30% too narrow, by our tests."], "values": {"electron_mass_mₑ": 0.62, "electron_masses_by_direction_mₑ": {"along a": 0.5, "along b": 0.53, "along c": 1.0}, "electron_density_of_states_mass_mₑ": 1.3, "effective_density_of_conduction_states_at_300_K_per_cm3": 3.5e+19, "conduction_bottom_at": "zone-boundary point k = (0, 0, 1)", "distance_to_the_next_conduction_band_eV": 0.1, "hole_mass_mₑ": 1.1, "hole_masses_by_direction_mₑ": {"along b": 0.39, "along a": 8.0, "along c": "over 50"}, "hole_density_of_states_mass_mₑ": 3.7, "effective_density_of_valence_states_at_300_K_per_cm3": 1.8e+20, "valence_top_at": "zone-boundary point k = (0.5, 0, 0.5)", "distance_to_the_next_valence_band_eV": 0.0}, "structure": {"cell": {"a": 3.763, "b": 5.337, "c": 26.465}, "sites": [["Ba", "2a", 0, 0, 0], ["Ba", "4i", 0, 0, 0.1451], ["Sr", "4i", 0, 0, 0.2852], ["Sr", "4i", 0, 0, 0.4282], ["O", "2d", 0.5, 0, 0.5], ["O", "4j", 0.5, 0, 0.0735], ["O", "4j", 0.5, 0, 0.2221], ["O", "4j", 0.5, 0, 0.3596]], "relaxed_in": "r²SCAN", "starting_structure": "a calculated one from the Materials Project"}, "ground_state": {"method": "r²SCAN", "program": "dft", "energy_above_hull_meV_per_atom": 36, "magnetic_order": "none"}, "notes_on_the_results": {"notes": ["The conduction band comes within 0.02 eV of its bottom at the zone-boundary point k = (0.5, 0, 0.5) too.", "Holes, whose edge lies at the zone-boundary point k = (0.5, 0, 0.5): 0.39 mₑ along b, 8.04 along a and 64 along c, with a harmonic mean of 1.12. Their density-of-states mass, with all bands and valleys, is 3.69 mₑ. At the edge's own wavevector, the next band lies 0.08 eV lower. Among the states within 0.1 eV of the edge, that vertical distance falls to zero."]}, "run_times": {"this_property": ["r²SCAN single point with band energies, 2 runs (14 atoms, 48 k-points): 7 s (bands at 1 k-point) and 13 s (bands at 47 k-points) on 4 vCPUs (AMD EPYC).", "r²SCAN single point with band energies, 5 runs (14 atoms, 48 k-points): from 15 s (bands at 252 k-points) to 37 s (bands at 320 k-points) on 16 vCPUs, summing to 2.0 min.", "BoltzTraP2, band interpolation and Boltzmann transport (14 atoms, 8 bands, 603 irreducible k-points): 16 s on 4 vCPUs (Intel Xeon).", "Together these used 34 vCPU-minutes."]}}